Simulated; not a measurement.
{"formula": "SrCa3Hf4O12", "space_group": "Pm", "property": "Pockels effect", "method": {"name": "r²SCAN perturbation theory for χ⁽²⁾, the Raman tensors, the Born charges and the vibrations at Γ, in a clamped cell at 0 K and at low optical frequency", "program": "The DFT code, with our own scripts for combining those by Veithen, Gonze and Ghosez's formula", "known_error": "In our tests on ten bulk crystals with gaps over 1.5 eV in r²SCAN, a main entry was typically 16% from the measured one and 0.6 to 1.3 times it, but three or four times off against films of AlN and GaN, and other entries were rougher."}, "notes": ["r is in Voigt's notation, with x, y and z along a, b and c. Symmetry gives the entries that aren't listed, and all change sign in the inverted crystal.", "Each largest value is over all polarisations of the light and directions of the field. The field's sense, which isn't given, is the one that makes r positive, and its parts' signs follow that.", "A field E changes the refractive index n by −n³rE/2.", "The electrons' and the ions' parts are given for the six largest entries only.", "The values leave out spin–orbit coupling.", "The remaining notes are on the crystal's structure and ground state.", "The gap in r²SCAN is typically 20 to 30% too narrow, by our tests."], "values": {"largest_r_pm_per_V": 0.81, "largest_n3r_pm_per_V": 6.73, "largest_n3r_over_the_permittivity_along_the_field_pm_per_V": 0.26, "of_the_largest_r": {"light_polarised": "at θ = 79° from z and φ = 0° from x", "field": "at θ = 84° from z and φ = 180° from x", "electrons_part_pm_per_V": 0.09, "ions_part_pm_per_V": 0.72, "clamped_permittivity_along_the_field": 26.5, "vibrations_that_give_most": [{"frequency_cm-1": 127, "part_pm_per_V": 0.33, "kinetic_energy": "71% on O and 25% on Ca"}, {"frequency_cm-1": 340, "part_pm_per_V": 0.3, "kinetic_energy": "87% on O"}, {"frequency_cm-1": 346, "part_pm_per_V": -0.26, "kinetic_energy": "88% on O"}]}, "r_pm_per_V": {"r11": -0.77, "r62": 0.48, "r42": -0.32, "r31": 0.23, "r53": 0.22, "r51": -0.19, "r21": 0.18, "r23": -0.12, "r33": -0.1, "r13": 0.0}, "electrons_parts_pm_per_V": {"r11": -0.1, "r62": 0.04, "r42": -0.02, "r31": 0.03, "r53": 0.03, "r51": 0.0}, "ions_parts_pm_per_V": {"r11": -0.68, "r62": 0.44, "r42": -0.3, "r31": 0.2, "r53": 0.19, "r51": -0.19}, "refractive_indices_for_light_polarised": {"along b": 2.013, "at θ = 52° from z and φ = 180° from x": 2.022, "at θ = 38° from z and φ = 0° from x": 2.028}}, "structure": {"cell": {"a": 5.61, "b": 8.022, "c": 5.752, "beta": 89.91}, "sites": [["Sr", "1a", -0.0015, 0, -0.0039], ["Ca", "1a", 0.4754, 0, 0.5063], ["Ca", "1b", 0.4986, 0.5, 0.415], ["Ca", "1b", 0.9782, 0.5, 0.9064], ["Hf", "2c", 0.4884, 0.2531, 0.9591], ["Hf", "2c", 0.9896, 0.2522, 0.4565], ["O", "1a", 0.5664, 0, 0.9201], ["O", "1a", 0.8894, 0, 0.4405], ["O", "1b", 0.0891, 0.5, 0.4894], ["O", "1b", 0.3858, 0.5, 1.0015], ["O", "2c", 0.1965, 0.2093, 0.7491], ["O", "2c", 0.2914, 0.1982, 0.2582], ["O", "2c", 0.6947, 0.3063, 0.6648], ["O", "2c", 0.7904, 0.3024, 0.1591]], "relaxed_in": "r²SCAN", "starting_structure": "a calculated one from the Materials Project"}, "ground_state": {"method": "r²SCAN", "program": "dft", "energy_above_hull_meV_per_atom": 8, "magnetic_order": "none"}, "notes_on_the_results": {"notes": ["The electrons' response keeps r²SCAN's own gap, which is about 5.0 eV on its k-mesh, though a mesh can miss the band edges. The cell is clamped, as above its acoustic resonances, so the part that a piezoelectric strain adds is left out.", "The product n³r is largest for about the same light and field as r.", "The ratio of n³r to the clamped permittivity along the field is largest for about the same light and field as r."]}, "run_times": {"this_property": ["r²SCAN DFPT Raman tensors and χ⁽²⁾ with their ground state (20 atoms, 18 k-points, 48-point k-mesh for the density and further k-points of its own for the field's response): 6.7 min on 16 vCPUs (Intel Xeon).", "r²SCAN DFPT Γ-point phonons, permittivity and Born charges with their ground state (20 atoms, 36 k-points, further k-points of its own for the field's response): 93 s on 16 vCPUs (AMD EPYC).", "Together these used 2.2 vCPU-hours."]}}